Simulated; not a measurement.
{"material": "amorphous SiO₂/largely crystalline HfO₂ with an oxide layer of 50% Al and 50% In", "family": "dipole layers between amorphous silica and largely crystalline hafnia", "design": {"dopant": "Al", "codopant": "In", "share": 50}, "added_cations_1e14_per_cm2": {"Al": 3.63, "In": 3.63}, "method": "Learned potentials made this structure. NEP89 quenched the two films, and PET-MAD relaxed them, and then, with every mass set to 25 u, melted the middle of the stack at 5000 K, held it at 3200 K for 4.5 ps, cooled it to 1400 K in 9 ps and then to 100 K, and relaxed it. r²SCAN at 500 eV (PAW, Γ point, dipole correction) then relaxed it for up to 12 steps, towards 0.12 eV/Å. Atoms tagged 0 stayed where the potentials put them, and those tagged 2 moved as one body. The undoped stacks' and crystalline oxides' values were calculated beforehand in the DFT code, with the same PAW files. A threshold shift is the vacuum step of a blank, which is the same stack with a layer of HfO₂, less this stack's.", "check_against_measurements": "This method missed its check: for six elements, differences between mean shifts were 0.32 V off, where 0.25 was allowed and predicting no change gives 0.44. That supports a large change's direction, and not its size. The other quantities are unchecked. Measured with Al alone, in other stacks: +40 mV for each 10¹⁴/cm² (Suarez-Segovia et al., IEEE Electron Device Letters), and +0.12 V for 0.56 nm of its oxide (Zheng et al., IEEE Transactions on Electron Devices, 2022). No measured shift was compared for In.", "limits": "There is no silicon channel, gate metal or fixed charge, and the layer was put at the interface by hand. The potentials have no explicit long-range electrostatics. PET-MAD's energies favour large dipoles more than r²SCAN's do, so it probably exaggerates differences between layers. The slab's free faces can set its gap. The melt's height is fixed by an assumed volume for each oxide, which the added thickness mostly repeats.", "note": "This is one small glass. Its step scatters from glass to glass by 0.6 to 1.2 V, depending on the layer, so only the mean of many is a prediction. A state's shares are as the DFT code divides it among the atoms, and another division would give other shares.", "zero_of_the_shifts": "The blank only adds HfO₂ to HfO₂, which should shift nothing, yet its vacuum step lies 0.26 ± 0.05 V from that of the stack with no layer, for an unknown cause. So the zero of these shifts is unsure by about that much, and those from the blank were mostly more negative than the measured ones.", "threshold_shift_of_all_cells_V": {"mean": 0.037, "standard_error": 0.075, "cells": 128, "mean_from_the_stack_with_no_layer": 0.302}, "r2SCAN": {"vacuum_step_hafnia_less_silica_eV": -1.031, "slab_gap_eV": 2.016, "highest_filled_state_shares": {"O": 0.95, "Si": 0.0, "Hf": 0.05, "Al": 0.0, "In": 0.0}, "lowest_empty_state_shares": {"O": 0.44, "Si": 0.02, "Hf": 0.01, "Al": 0.02, "In": 0.5}, "threshold_shift_V": -0.577, "largest_force_left_eV_per_angstrom": 0.108, "dopants": {"Al": {"effective_coordination_number": 4.31, "oxygen_bond_angstrom": 1.803, "share_of_its_oxygens_on_Si": 0.6, "share_of_its_oxygens_on_Hf": 0.47}, "In": {"effective_coordination_number": 4.59, "oxygen_bond_angstrom": 2.109, "share_of_its_oxygens_on_Si": 0.21, "share_of_its_oxygens_on_Hf": 0.89}}, "Si_O_Si_bridges": 39, "oxygens_on_one_Si": 18, "O_O_bonds": 0}, "structure_from_the_learned_potentials": {"cell_angstrom": [10.5, 10.5, 29.0], "elements": "O O O Si O Si O Si O O O Si Si O Si O Si O O Si O O O Si Si O O O Si Si O Si O Si O Si O Si O Si O O Si O Si O O O O Si O O O O O O O O O O Si O Si O Si O O O O O Si O Hf Hf O Hf O O O O O O Hf O Hf Hf O Hf O Hf O O O O O Hf Hf Hf O O Hf O Hf O O O O Hf Hf O O O Hf O O O Hf O O Hf O O O Hf O O O O O O Hf O Hf O O O Hf O O Hf O O Hf O Al Al O In O O Al O In O O O Al O O O O In In O", "tags": "11101001101000111110100100000011100101010110010010110101001111001000111022211212212212111122111211121212112121212212112221222121211121221212122111111111111111111111", "positions_angstrom": [[2.681, 5.77, 10.209], [2.84, 2.782, 13.885], [4.416, 0.274, 9.958], [3.048, 6.274, 8.685], [5.82, 6.085, 10.249], [3.704, 4.766, 6.22], [3.866, 1.414, 7.731], [2.613, 9.239, 12.023], [2.201, 7.667, 12.128], [5.513, 8.206, 5.606], [4.426, 6.234, 17.263], [8.765, 9.824, 6.538], [5.03, 0.634, 8.547], [2.208, 0.648, 5.782], [9.69, 6.311, 16.016], [6.262, 0.458, 11.615], [5.658, 7.332, 9.261], [9.552, 7.821, 12.566], [8.361, 1.485, 10.083], [8.962, 6.721, 6.729], [2.905, 7.563, 15.522], [8.94, 5.704, 8.009], [10.147, 10.12, 5.694], [1.752, 6.285, 11.438], [7.987, 1.631, 8.525], [7.657, 6.452, 5.759], [0.04, 3.918, 9.166], [5.44, 9.821, 7.656], [5.764, 9.775, 6.049], [8.961, 4.293, 8.806], [9.949, 7.758, 16.682], [5.29, 9.837, 10.955], [0.449, 1.14, 9.493], [3.611, 1.467, 6.13], [2.461, 5.691, 5.617], [8.25, 7.226, 13.602], [8.666, 0.412, 7.728], [7.813, 0.857, 11.462], [1.766, 6.825, 7.864], [0.871, 10.048, 9.432], [6.324, 6.992, 7.803], [8.159, 4.461, 10.192], [9.743, 2.264, 12.83], [6.371, 1.542, 8.598], [6.106, 6.777, 6.197], [8.643, 10.057, 11.812], [8.414, 3.063, 7.876], [5.112, 5.533, 5.794], [2.021, 9.852, 10.609], [1.471, 6.856, 6.255], [6.052, 8.717, 10.084], [10.278, 8.97, 9.984], [4.819, 0.511, 5.454], [10.345, 0.821, 13.301], [8.879, 8.308, 7.134], [9.855, 3.227, 14.127], [3.632, 4.993, 7.841], [3.628, 3.132, 5.808], [1.828, 5.064, 12.573], [0.228, 2.792, 11.619], [9.702, 7.699, 10.819], [8.044, 8.748, 14.286], [1.202, 9.896, 6.2], [1.726, 8.403, 5.72], [3.036, 6.244, 16.397], [1.096, 9.805, 7.804], [4.09, 7.516, 8.884], [7.354, 10.024, 5.721], [2.91, 4.874, 15.569], [2.319, 2.844, 10.091], [0.692, 2.663, 9.991], [10.402, 6.494, 5.988], [4.259, 9.441, 23.112], [9.515, 9.436, 23.124], [5.405, 0.688, 23.546], [0.747, 8.049, 18.318], [1.874, 6.132, 17.673], [0.479, 2.436, 21.728], [10.444, 9.312, 14.69], [5.731, 5.94, 21.727], [5.401, 4.191, 23.542], [4.516, 7.491, 19.552], [4.255, 5.938, 23.112], [8.261, 2.437, 21.541], [8.98, 9.596, 16.206], [1.596, 0.688, 22.01], [4.297, 4.257, 19.132], [9.128, 2.442, 16.197], [4.742, 0.522, 15.287], [8.34, 5.911, 19.364], [0.482, 9.438, 21.729], [8.256, 5.94, 21.541], [1.788, 0.934, 19.732], [1.851, 4.263, 19.853], [2.248, 0.881, 15.729], [1.591, 7.687, 22.006], [1.147, 0.791, 17.822], [3.33, 2.448, 19.446], [1.775, 7.473, 19.888], [2.965, 0.693, 23.485], [5.86, 0.854, 16.985], [0.158, 7.683, 23.54], [3.251, 6.048, 19.474], [5.401, 7.689, 23.543], [4.819, 1.46, 18.598], [7.5, 0.767, 19.7], [8.219, 0.689, 23.503], [0.606, 4.106, 18.242], [4.256, 2.438, 23.114], [0.449, 3.53, 16.233], [3.004, 5.935, 21.523], [7.78, 0.812, 16.001], [1.592, 4.186, 22.007], [3.01, 9.449, 21.524], [2.002, 9.465, 17.546], [5.736, 9.441, 21.733], [8.268, 2.618, 19.442], [8.179, 2.059, 12.52], [2.962, 4.19, 23.48], [9.513, 2.434, 23.124], [0.476, 5.935, 21.724], [7.08, 7.652, 19.861], [8.216, 7.689, 23.498], [6.847, 4.189, 22.023], [0.158, 4.185, 23.542], [7.47, 2.898, 17.47], [3.009, 2.436, 21.524], [7.536, 9.007, 17.533], [2.962, 7.69, 23.475], [4.945, 2.761, 16.266], [5.851, 7.729, 18.163], [9.537, 5.346, 17.332], [9.51, 5.934, 23.123], [9.624, 7.48, 19.384], [8.215, 4.188, 23.497], [8.265, 9.446, 21.542], [1.267, 4.33, 14.594], [0.162, 0.686, 23.544], [10.296, 0.822, 16.047], [6.851, 0.69, 22.027], [10.07, 9.879, 18.199], [5.735, 2.439, 21.734], [6.846, 7.69, 22.024], [9.619, 4.275, 19.613], [3.682, 1.962, 15.269], [9.425, 9.538, 13.246], [2.123, 2.635, 17.845], [8.418, 9.352, 19.46], [5.067, 9.421, 17.265], [0.288, 6.484, 10.815], [7.407, 5.88, 10.907], [4.242, 9.258, 12.02], [5.726, 4.242, 17.622], [8.457, 6.324, 14.964], [7.379, 6.325, 12.64], [8.32, 7.233, 10.268], [1.017, 0.219, 14.534], [9.93, 2.241, 18.156], [7.058, 4.171, 19.873], [2.203, 10.042, 13.365], [6.922, 5.975, 17.861], [3.452, 9.455, 15.931], [2.712, 3.259, 11.94], [0.439, 5.998, 15.045]]}, "structure_after_r2SCAN": {"cell_angstrom": [10.5, 10.5, 29.0], "elements": "O O O Si O Si O Si O O O Si Si O Si O Si O O Si O O O Si Si O O O Si Si O Si O Si O Si O Si O Si O O Si O Si O O O O Si O O O O O O O O O O Si O Si O Si O O O O O Si O Hf Hf O Hf O O O O O O Hf O Hf Hf O Hf O Hf O O O O O Hf Hf Hf O O Hf O Hf O O O O Hf Hf O O O Hf O O O Hf O O Hf O O O Hf O O O O O O Hf O Hf O O O Hf O O Hf O O Hf O Al Al O In O O Al O In O O O Al O O O O In In O", "tags": "11101001101000111110100100000011100101010110010010110101001111001000111022211212212212111122111211121212112121212212112221222121211121221212122111111111111111111111", "positions_angstrom": [[2.758, 5.746, 10.19], [3.226, 2.884, 13.659], [4.535, 0.334, 10.018], [3.048, 6.274, 8.685], [5.886, 6.179, 10.301], [3.704, 4.766, 6.22], [3.866, 1.414, 7.731], [2.788, 9.246, 11.889], [2.25, 7.715, 12.04], [5.513, 8.206, 5.606], [5.011, 6.36, 16.95], [8.765, 9.824, 6.538], [5.03, 0.634, 8.547], [2.208, 0.648, 5.782], [10.182, 6.423, 15.857], [6.437, 0.394, 11.66], [5.674, 7.362, 9.249], [9.763, 7.863, 12.481], [8.39, 1.539, 10.075], [8.962, 6.721, 6.729], [3.407, 7.684, 15.267], [8.94, 5.704, 8.009], [10.147, 10.12, 5.694], [1.828, 6.307, 11.392], [7.987, 1.631, 8.525], [7.657, 6.452, 5.759], [0.04, 3.918, 9.166], [5.44, 9.821, 7.656], [5.764, 9.775, 6.049], [8.961, 4.293, 8.806], [10.478, 7.869, 16.502], [5.453, 9.837, 10.923], [0.476, 1.134, 9.503], [3.611, 1.467, 6.13], [2.461, 5.691, 5.617], [8.525, 7.306, 13.565], [8.666, 0.412, 7.728], [7.966, 0.881, 11.478], [1.766, 6.825, 7.864], [0.946, 10.065, 9.414], [6.324, 6.992, 7.803], [8.168, 4.498, 10.196], [9.946, 2.327, 12.783], [6.371, 1.542, 8.598], [6.106, 6.777, 6.197], [8.867, 10.121, 11.77], [8.414, 3.063, 7.876], [5.112, 5.533, 5.794], [2.175, 9.855, 10.485], [1.471, 6.856, 6.255], [6.17, 8.767, 9.962], [10.403, 8.956, 9.967], [4.819, 0.511, 5.454], [10.613, 0.902, 13.199], [8.879, 8.308, 7.134], [10.126, 3.294, 14.069], [3.632, 4.993, 7.841], [3.628, 3.132, 5.808], [1.988, 5.075, 12.468], [0.368, 2.869, 11.551], [9.823, 7.684, 10.765], [8.388, 8.826, 14.254], [1.202, 9.896, 6.2], [1.726, 8.403, 5.72], [3.581, 6.373, 16.151], [1.096, 9.805, 7.804], [4.09, 7.516, 8.884], [7.354, 10.024, 5.721], [3.388, 4.996, 15.342], [2.38, 2.836, 9.923], [0.754, 2.673, 9.932], [10.402, 6.494, 5.988], [4.907, 9.594, 22.904], [10.164, 9.59, 22.916], [6.054, 0.841, 23.338], [1.33, 8.148, 18.119], [2.46, 6.278, 17.456], [1.128, 2.589, 21.519], [10.848, 9.381, 14.5], [6.38, 6.093, 21.519], [6.05, 4.344, 23.333], [5.102, 7.612, 19.291], [4.903, 6.091, 22.903], [8.91, 2.59, 21.333], [9.505, 9.702, 16.089], [2.245, 0.841, 21.801], [4.887, 4.392, 18.861], [9.62, 2.541, 16.045], [5.204, 0.64, 14.986], [8.917, 6.043, 19.15], [1.131, 9.591, 21.52], [8.905, 6.093, 21.332], [2.402, 1.075, 19.522], [2.459, 4.398, 19.64], [2.719, 0.999, 15.502], [2.24, 7.84, 21.797], [1.707, 0.918, 17.634], [3.916, 2.59, 19.221], [2.391, 7.615, 19.67], [3.614, 0.846, 23.276], [6.339, 1.002, 16.683], [0.807, 7.836, 23.331], [3.839, 6.174, 19.264], [6.05, 7.842, 23.334], [5.364, 1.587, 18.332], [8.078, 0.907, 19.539], [8.868, 0.842, 23.294], [1.157, 4.21, 18.078], [4.905, 2.591, 22.906], [0.933, 3.613, 16.084], [3.653, 6.088, 21.314], [8.283, 0.912, 15.853], [2.241, 4.339, 21.798], [3.659, 9.602, 21.316], [2.55, 9.588, 17.322], [6.385, 9.594, 21.524], [8.825, 2.757, 19.252], [8.369, 2.081, 12.529], [3.61, 4.343, 23.272], [10.162, 2.587, 22.915], [1.125, 6.088, 21.515], [7.666, 7.783, 19.642], [8.865, 7.842, 23.289], [7.495, 4.342, 21.815], [0.807, 4.338, 23.333], [8.0, 3.056, 17.27], [3.658, 2.589, 21.315], [8.089, 9.104, 17.38], [3.611, 7.843, 23.266], [5.454, 2.873, 15.971], [6.429, 7.862, 17.913], [10.1, 5.482, 17.195], [10.159, 6.088, 22.914], [10.22, 7.605, 19.191], [8.864, 4.341, 23.289], [8.914, 9.599, 21.333], [1.727, 4.406, 14.471], [0.811, 0.838, 23.336], [10.804, 0.913, 15.878], [7.5, 0.843, 21.818], [10.642, 9.997, 18.025], [6.384, 2.592, 21.525], [7.495, 7.842, 21.816], [10.201, 4.397, 19.442], [4.148, 2.076, 15.002], [9.73, 9.603, 13.149], [2.688, 2.76, 17.629], [8.995, 9.485, 19.276], [5.631, 9.54, 16.948], [0.367, 6.437, 10.746], [7.49, 5.954, 10.922], [4.411, 9.109, 11.889], [6.262, 4.402, 17.309], [8.887, 6.398, 14.878], [7.552, 6.433, 12.662], [8.417, 7.265, 10.248], [1.387, 0.33, 14.382], [10.479, 2.338, 18.005], [7.654, 4.332, 19.68], [2.503, 10.177, 13.162], [7.489, 6.109, 17.634], [3.955, 9.572, 15.685], [2.916, 3.322, 11.722], [0.889, 6.087, 14.856]]}, "run_times": ["melt and quench of 2 cells with the learned potential PET-MAD, 64 runs (164 atoms): 1,983 to 5,738 s each on 4 vCPUs (AMD EPYC, Intel Xeon).", "r²SCAN relaxation, 128 runs (164 atoms): 97 to 1,461 s each on 16 vCPUs (AMD EPYC, Intel Xeon).", "HSE06 single point, 4 runs (164 atoms): 412 to 609 s each on 16 vCPUs (AMD EPYC)."]}